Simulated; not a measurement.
{"property": "core-level binding energies and their shifts (XPS)", "surface": "bare NiAl(110)", "species": "AlHMe2 (hydridodimethylaluminium), adsorbed whole. 1 of its H is bonded to 1 Ni of the surface; its Al is bonded to 2 Ni of the surface.", "structure_from": "r²SCAN+rVV10 in our DFT code relaxed it, after a search with a learned potential. It's the lowest structure found in which the adsorbate stays whole, and its reactions, which may lead lower, weren't searched for. In that functional it lies at -2.07 eV from the clean slab and the free adsorbate.", "series": ["Core levels after adsorption of compounds of Al on bare NiAl(110), changing the ligands", "Core levels after adsorption of AlHMe2 on bare silicides and aluminides, changing the compound"], "slab": "The slab was cut from the bulk crystal, with 4 atomic layers. The lowest 2 are held at the bulk's places. Here its cell has 32 Ni, 33 Al, 7 H and 2 C in all, on 0.92 nm², which makes 1.08 of the added species per nm².", "definition": "A binding energy is the energy that takes one electron out of that atom's core shell, with the other electrons relaxed and the nuclei held, as in the main line of an X-ray photoelectron spectrum (XPS). It counts from the Fermi level. For a shift from a gas, the clean face's work function is added. A shift is this line less the other, so that a positive one is a higher binding energy. Its initial-state part is the change in the depth of the shell's Kohn–Sham level without a hole, and its final-state part is the rest, which is negative where the hole is better screened. Satellites, multiplets and vibrations are left out.", "method": "Plane-wave PAW DFT in VASP 6.6.1, in r²SCAN, RPBE and PBEsol, all on that one structure, with a cutoff of 450 eV, real-space projectors, Gaussian smearing of 0.15 eV, a Γ-centred 3×3 mesh, and the Coulomb kernel cut off across the vacuum. The PAW files are Ni, Al_GW, H and C. Each energy is the difference of two self-consistent total energies, with and without the hole (ΔSCF). The hole is spherical and has no spin, and the rest of the core is frozen. The runs have no spin. The electron goes to the Fermi level. Our own classical correction, for a charge and its mirror image with the calculated dipole, takes out the repulsion of the hole's periodic images. Charges are Bader's, from critic2, and count the hole's own. They're only a rough guide to a shift, since a hole makes its atom's basin swell, and the border between two atoms of one element moves easily. So a species' gain of Bader electrons overstates what the hole draws from the slab, most of all where its atom is bonded to the surface. A bond here is a distance within about 0.4 Å of the sum of two covalent radii. For H that is 0.3 Å, but one of the species' that bridges to the surface stays bonded until it's about a fifth further off than in the free molecule.", "scale": "The calculation gives only differences, so each functional is made to match one measured line of each element, which no shift depends on: Al 2p3/2 at 72.7 eV from the Fermi level in aluminium (as given by Preobrajenski et al., 2021); C 1s at 290.84 eV in CH4 gas (as given by Wang and Chong, 2025); Ni 2p3/2 at 852.8 eV from the Fermi level in NiAl (as given by Hsu et al., 1988).", "known_errors": "Our lab check was on faces of metals, clean and with atoms or small molecules. r²SCAN missed 19 measured shifts of the substrate's own top atoms by 0.07 eV on average, or 20% of their mean size (RPBE by 0.06 eV and PBEsol by 0.06 eV), and by 0.1 at most, and had the right sign in 15 of the 15 of 0.2 eV or more. It missed 34 binding energies by 0.20 eV on average, or 0.05% (RPBE by 0.26 eV and PBEsol by 0.27 eV), and by 0.7 at most. In a change of those from one species or surface to another it missed by 0.29 eV, or 23% of the changes' mean size. That met our own marks. It had no case like this one, with such a species on this sort of substrate, so these values' errors may be larger. The scale of Al is set in a metallic crystal, and carries over to other materials less well. On such scales r²SCAN's binding energies of gases were off from measurements by -0.1 to +0.1 eV for Sn, -1.2 to -0.3 eV for Ti, -1.1 to -0.3 eV for Cr, +0.3 to +0.4 eV for Fe and +0.2 to +0.9 eV for Co (at most 0.3%), and no other element was tested. A distance between such a line and another element's has that error too, and shifts between like compounds should be surer. On the molecules by which we chose the PAW files, r²SCAN's shifts differed on average from those of all-electron PySCF, whose whole core relaxes, by 0.15 eV for Al (6%; 6 molecules; 0.09 eV in the final-state part alone), 0.05 eV for C (1%; 10 molecules; 0.03 eV in the final-state part alone) and 0.08 eV for Ni (8%; 3 molecules; 0.23 eV in the final-state part alone). In tests on Al, Cu or Ru, a line moved by 0.02 eV on average and 0.07 at most with the holes twice as far apart, at the same coverage (6 holes, in PBEsol); by 0.01 eV on average and 0.02 at most with a finer k-mesh (6 holes, in PBEsol); by 0.04 eV on average and 0.14 at most with a cutoff of 600 eV and exact projectors (6 holes, in r²SCAN). At the top of a tall species the holes' distance moved one by 0.11 eV. No thicker slab of a metal was tested. No shift of a surface species from a free molecule was checked against measurements, and such a one also has the error of the face's vacuum level. The lines are for this coverage, and include the field of the species in the other cells. In three PBEsol tests outside metals, a quarter of the coverage moved a line by 0.14 to 0.37 eV, or 14 to 27% of the species' change to the vacuum level. A line also depends on its structure: bonds 0.02 Å shorter moved one molecule's Hf 4f by 0.22 eV.", "doubts_on_the_structure": ["It counts as whole, but has 1 Al–H bond stretched by over 18%, and so has gone part of the way to a reaction."], "substrate": {"about": "Its own lines are of a hole in a supercell of 128 atoms of the bulk crystal, at the slab's calculated lattice. The scales' crystals have lattices of their own, so even a pure metal's line can differ a little from the one that sets its scale.", "binding_energy_eV": {"Ni 2p3/2": {"r²SCAN": 852.87, "RPBE": 852.87, "PBEsol": 852.87}, "Al 2p3/2": {"r²SCAN": 72.42, "RPBE": 72.48, "PBEsol": 72.46}}, "clean_face's_work_function_eV": {"r²SCAN": 4.83, "RPBE": 4.62, "PBEsol": 4.81}, "work_function_with_the_species_in_r²SCAN_eV": 4.7}, "lines": [{"line": "Al 2p3/2", "atom": "Al1", "which_is": "Al in AlHMe2, bonded to H and 2 C, and to 2 Ni of the surface", "atoms_like_it_with_itself": 1, "bond_lengths_ang": {"H": [1.92], "C": [1.98, 1.98], "surface Ni": [2.52, 2.55]}, "height_over_the_clean_face's_outermost_heavy_atom_ang": 2.0, "binding_energy_eV": {"r²SCAN": 72.26, "RPBE": 72.31, "PBEsol": 72.28}, "shifts": [{"from": "the substrate's own line", "eV": {"r²SCAN": -0.17, "RPBE": -0.17, "PBEsol": -0.17}, "initial-state_part_in_r²SCAN_eV": -0.55, "final-state_part_in_r²SCAN_eV": 0.38}, {"from": "free AlHMe2's Al bonded to H and 2 C", "eV": {"r²SCAN": -2.72, "RPBE": -2.83, "PBEsol": -2.68}, "initial-state_part_in_r²SCAN_eV": 0.42, "final-state_part_in_r²SCAN_eV": -3.14}], "in_r²SCAN": {"bader_charge_without_and_with_the_hole_e": [2.12, 1.41], "species'_gain_of_bader_electrons_with_the_hole": 1.32, "correction_for_the_hole's_images_already_included_eV": -0.02}}, {"line": "C 1s", "atom": "C2", "which_is": "C in AlHMe2, bonded to 3 H and Al", "atoms_like_it_with_itself": 2, "bond_lengths_ang": {"H": [1.09, 1.09, 1.1], "Al": [1.98]}, "height_over_the_clean_face's_outermost_heavy_atom_ang": 3.1, "binding_energy_eV": {"r²SCAN": 282.92, "RPBE": 283.02, "PBEsol": 283.06}, "shifts": [{"from": "free AlHMe2's C bonded to 3 H and Al", "eV": {"r²SCAN": -1.91, "RPBE": -2.01, "PBEsol": -1.88}, "initial-state_part_in_r²SCAN_eV": 0.37, "final-state_part_in_r²SCAN_eV": -2.28}], "in_r²SCAN": {"bader_charge_without_and_with_the_hole_e": [-0.74, -1.35], "species'_gain_of_bader_electrons_with_the_hole": 0.49, "correction_for_the_hole's_images_already_included_eV": -0.13}}, {"line": "Ni 2p3/2", "atom": "Ni3", "which_is": "surface Ni bonded to H, 6 Al and 4 Ni, and to Al of the species", "atoms_like_it_with_itself": 1, "bond_lengths_ang": {"H": [1.52], "Al": [2.5, 2.5, 2.5, 2.51, 2.52, 2.53], "Ni": [2.81, 2.86, 2.87, 2.92], "species Al": [2.52]}, "height_over_the_clean_face's_outermost_heavy_atom_ang": 0.0, "binding_energy_eV": {"r²SCAN": 853.27, "RPBE": 853.22, "PBEsol": 853.21}, "shifts": [{"from": "the substrate's own line", "eV": {"r²SCAN": 0.4, "RPBE": 0.35, "PBEsol": 0.34}, "initial-state_part_in_r²SCAN_eV": 0.46, "final-state_part_in_r²SCAN_eV": -0.06}], "in_r²SCAN": {"bader_charge_without_and_with_the_hole_e": [-1.52, -0.7], "correction_for_the_hole's_images_already_included_eV": 0.0}}, {"line": "Ni 2p3/2", "atom": "Ni4", "which_is": "surface Ni bonded to 6 Al and 4 Ni, and to Al of the species", "atoms_like_it_with_itself": 1, "bond_lengths_ang": {"Al": [2.39, 2.42, 2.48, 2.48, 2.5, 2.5], "Ni": [2.81, 2.81, 2.81, 2.9], "species Al": [2.55]}, "height_over_the_clean_face's_outermost_heavy_atom_ang": -0.2, "binding_energy_eV": {"r²SCAN": 852.89, "RPBE": 852.86, "PBEsol": 852.84}, "shifts": [{"from": "the substrate's own line", "eV": {"r²SCAN": 0.02, "RPBE": -0.01, "PBEsol": -0.03}, "initial-state_part_in_r²SCAN_eV": -0.03, "final-state_part_in_r²SCAN_eV": 0.05}], "in_r²SCAN": {"bader_charge_without_and_with_the_hole_e": [-2.08, -1.2], "correction_for_the_hole's_images_already_included_eV": 0.0}}], "agreement_of_the_functionals": {"shifts_whose_sign_they_agree_on": 4, "shifts_whose_sign_they_disagree_on": 0, "other_shifts_within_0.1_eV_of_zero_in_one_or_more": 1, "their_mean_span": "0.07 eV, or 7% of the shifts' mean size"}, "clean_face's_top_atoms'_binding_energies_in_r²SCAN_eV": ["Al bonded to 6 Ni and 4 Al, 0.0 Å deep: 72.25", "Ni bonded to 6 Al and 4 Ni, 0.2 Å deep: 852.50", "Al bonded to 8 Ni and 6 Al, 2.1 Å deep: 72.27", "Ni bonded to 8 Al and 6 Ni, 2.1 Å deep: 852.83"], "structure": {"about": "In Å, with z along the outward normal. The atoms with lines are numbered, and the rest of the species and the slab's nearest atoms follow.", "cell_ang": [[11.43, 0.0, 0.0], [-5.715, 8.082, 0.0], [0.0, 0.0, 21.0]], "atoms": ["Al1 0.00 0.00 0.00", "C2 0.10 -1.63 1.12", "Ni3 -1.48 0.01 -2.04", "Ni4 1.32 0.00 -2.18", "H -1.84 0.03 -0.56", "H -0.58 -1.47 1.97", "H 1.11 -1.73 1.52", "H -0.17 -2.59 0.68", "C 0.17 1.65 1.09", "H 1.19 1.71 1.48", "H -0.06 2.61 0.63", "H -0.51 1.53 1.94", "Al -0.08 0.00 -4.11", "Al 2.79 0.00 -4.10", "Al -0.04 2.07 -2.04", "Al -0.03 -2.07 -2.04", "Al -2.92 0.00 -4.09", "Al 2.78 -2.02 -2.00", "Al 2.79 2.02 -2.01", "Al -2.94 2.04 -2.03", "Al -2.94 -2.03 -2.04", "Ni 1.37 -2.01 -4.14", "Ni 1.37 2.01 -4.14", "Ni -1.49 2.00 -4.09", "Ni -1.49 -2.00 -4.09", "Ni 4.22 0.00 -2.19", "Ni -4.40 0.00 -2.22", "Ni -1.51 4.04 -2.21", "Ni 1.38 4.05 -2.22", "Ni -1.51 -4.04 -2.21", "Ni 1.38 -4.05 -2.22"]}, "run_times": ["the ground state of a slab in VASP, in PBEsol and then RPBE and then r²SCAN (74 atoms): 772 s on 16 vCPUs (AMD EPYC).", "a core hole of a slab in VASP, in PBEsol and then RPBE and then r²SCAN, 4 runs (74 atoms): 861 to 1,283 s each on 16 vCPUs (AMD EPYC, Intel Xeon)."]}